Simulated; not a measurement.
{"formula": "Sn6As2TeS3", "space_group": "C2/m", "property": "electric field gradients and quadrupole couplings", "method": {"name": "r²SCAN+rVV10", "program": "dft", "known_error": "In our tests on 74 crystals, 83 quadrupole couplings of various elements lay typically 10% from the measured ones, and within 25% four times in five, though small ones can be far off."}, "notes": ["The gradients are for atoms at rest. Vzz is the tensor's principal value of largest size. A coupling is the size of eQVzz/h, for the isotope's tabulated quadrupole moment Q (Stone, IAEA, INDC(NDS)-0833, 2021). A site's number counts its element's sites in the structure's order.", "Spin–orbit coupling is left out, which can move the gradients at and beside Sn and Te. In our tests it moved some heavy elements' by next to nothing, and Bi's in Bi₂Se₃ by over half."], "caution": "Some of these results are doubtful; see the notes after them.", "structure": {"cell": {"a": 17.464, "b": 4.062, "c": 8.574, "beta": 97.46}, "sites": [["Sn", "4i", 0.165, 0, 0.568], ["Sn", "4i", 0.1912, 0, 0.0972], ["Sn", "4i", 0.4928, 0, 0.7331], ["As", "4i", 0.3255, 0, 0.689], ["Te", "2a", 0, 0, 0], ["S", "2c", 0, 0, 0.5], ["S", "4i", 0.353, 0, 0.2359]], "relaxed_in": "r²SCAN+rVV10", "starting_structure": "a calculated one from the Alexandria database"}, "values": {"sites": {"Sn1": {"Vzz_1e21_V_per_m2": -2.68, "asymmetry": 0.29}, "Sn2": {"Vzz_1e21_V_per_m2": 17.6, "asymmetry": 0.48}, "Sn3": {"Vzz_1e21_V_per_m2": -6.33, "asymmetry": 0.06}, "As": {"Vzz_1e21_V_per_m2": -3.52, "asymmetry": 0.6, "Vzz_axis": "along b", "isotope": "75As", "quadrupole_coupling_size_MHz": 26.5, "highest_NQR_line_MHz": 14.0}, "Te": {"Vzz_1e21_V_per_m2": 16.3, "asymmetry": 0.47}, "S1": {"Vzz_1e21_V_per_m2": 0.92, "asymmetry": 0.78, "isotope": "33S", "quadrupole_coupling_size_MHz": 1.55, "highest_NQR_line_MHz": 0.849}, "S2": {"Vzz_1e21_V_per_m2": -2.73, "asymmetry": 0.26, "isotope": "33S", "quadrupole_coupling_size_MHz": 4.58, "highest_NQR_line_MHz": 2.31}}}, "ground_state": {"method": "r²SCAN+rVV10", "program": "dft", "energy_above_hull_meV_per_atom": 89, "magnetic_order": "none"}, "notes_on_the_results": {"notes": ["At As, a coarser mesh of k-points changes the gradient by 8%.", "By Löwdin's projections, As's p orbital along the axis of Vzz holds 1.24 electrons, and the two across it 1.20 each on average. These counts move charge from anions to cations, so they compare only between sites with like neighbours, and to about 0.03 electron. In our tests an imbalance of under 0.2 electron followed the gradient poorly.", "At Sn1, Sn2, Sn3, Te, S1 and S2, a coarser mesh of k-points may change the gradient by up to a quarter, or by 0.04 × 10²¹ V/m² where it is small.", "The remaining notes are on the crystal's structure and ground state.", "The crystal's relaxation moved far from the starting structure."]}, "run_times": {"this_property": ["r²SCAN+rVV10 single point with electric field gradients, 2 runs (12 atoms): 16 s (360 k-points) and 23 s (648 k-points) on 16 vCPUs (AMD EPYC).", "r²SCAN+rVV10 single point (12 atoms, 360 k-points): 28 s on 16 vCPUs (AMD EPYC).", "Together these used 18 vCPU-minutes."]}}